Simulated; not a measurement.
{"step": "SiHCl* → SiH* + Cl*", "face": "hexagonal MoSi₂(10-11)", "about": "Part of a network of reactions for the thermal atomic layer deposition of MoSi2 on itself. The slab was cut from the crystal at rev-vdW-DF2's lattice (a = 4.612, c = 6.600 Å), and is 6.8 Å thick, with its lowest 45% of atoms held and Si outermost. In rev-vdW-DF2 it had the lowest surface energy, by only 0.7%, of 24 endings of 6 low-index faces that aren't polar, each in its smallest cell, at chemical potentials midway between those of the film's equilibria with its two neighbouring solids. In rev-vdW-DF2's tests of this slab with Cl, CO and an adatom, a finer k-mesh than the energies' moved an energy of adsorption by up to 0.02 eV (1.5%), a wider cell (where the site was the same) by 0.02 eV (1.3%), and more held layers by 0.03 eV (2.0%), where the percentages are of those energies' mean size. The solid MoSi2 of a cycle's reactions is the usual form, against which this one's static energy is +0.028 eV an atom in rev-vdW-DF2. The film is taken to be this form of the crystal, though it may grow in another, or be amorphous.", "method": "Plane-wave PAW DFT in our DFT code. rev-vdW-DF2 made the structures and vibrations, from starts that learned potentials proposed, and r²SCAN+rVV10, optB88-vdW and RPBE are single points on those structures. optB88-vdW is close kin to rev-vdW-DF2, so their agreement shows little, and RPBE has no dispersion, so it binds large fragments too weakly. A star marks what is adsorbed. Each fragment is alone in its cell on a clean face, where a film that grows is crowded and rough. Energies are electronic, with no zero-point energy unless they say so. The slab is Mo18Si42, with its lowest 27 atoms held, in a cell of 1.07 nm² by 22.5 Å, with a dipole correction. Its k-mesh is 2×2 shifted for structures and 3×3 for energies, which are extrapolated from a Gaussian smearing of 0.2 eV. Each energy had a search for lower electronic states. rev-vdW-DF2's also tested for a magnet, and the other methods have spin only where it found one. Wavenumbers are with the slab held still, so by the reduced mass the stretch of a bond to one of its atoms is too low, by up to about half where that atom is much the lighter. Reactants and products are each at their lowest found, and apart, from runs that aren't among those timed here. Atoms count as bonded within 1.22 times the sum of their covalent radii plus 0.1 Å, and hollows of different stacking aren't told apart.", "search": "The learned potential PET-MAD began 18 scans and 40 guesses with the bonds half made, and refined the lowest, which it also tried at 24 other places. Another learned potential climbed from 32 copies of the lowest tops. DFT tried 3 of the lowest paths, and a lower one may exist. Moves between sites and conformers are taken to be faster than the step. One calculator jumped between all these structures, which is the likely cause of any warning on its trajectory's energy.", "known_errors": ["Against 15 barriers of small molecules on Ru, Rh, Ir and NiAl, derived from measurements (three are those of functionals that match molecular beams, one of them RPBE), the mean absolute error was 0.41 eV (46% of the mean size) in rev-vdW-DF2, 0.50 (55%) in r²SCAN+rVV10, 0.35 (39%) in optB88-vdW and 0.16 (18%) in RPBE. On average rev-vdW-DF2 put the 7 from the gas 0.56 eV (77%) too low, the 5 splittings on the surface 0.29 eV (31%) too low and the 3 recombinations 0.28 eV (22%) too high. In rev-vdW-DF2, 29 differences between them of over 0.2 eV (0.87 on average) were 58% off, and 86% had the right sign. So rev-vdW-DF2 missed our pass mark (0.2 eV and 25%, with differences under 50% off and 85% right in sign). RPBE met it. Trends between faces are barely tested. No measured case had a halogen, a precursor or a large ligand, or was on Mo or a silicide.", "A random 162 steps were searched again on PET-MAD alone, about three times as hard and from another seed. In rev-vdW-DF2 its top was over 0.1 eV lower (about 14% of a typical barrier) in 24, and that much higher in 11. Only 10 of the lower ones were converged saddles that lead to the products, and those were at most 0.5 eV lower.", "As a test of the program alone, VASP made r²SCAN+rVV10 single points on the same structures for 1099 steps of smaller fragments without spin. Its barriers differed from our DFT code's by a mean 0.004 eV (0.6% of their mean size), and by at most 0.03."], "outcome": "The top is a saddle that was converged on DFT's forces, with a negative curvature along its mode. DFT relaxations from its two sides gave the structures before and after it. Those could stop at 0.05 eV/Å, so either may be a shelf and no true minimum.", "top_above_the_reactants_eV": {"rev-vdW-DF2": 0.11, "r²SCAN+rVV10": 0.14, "optB88-vdW": 0.14, "RPBE": 0.44, "range": "0.33 eV, 159% of their mean size (0.03 eV without RPBE)"}, "reaction_energy_eV": {"rev-vdW-DF2": -0.51, "r²SCAN+rVV10": -0.62, "optB88-vdW": -0.41, "RPBE": -0.35, "range": "0.27 eV, 57% of their mean size (0.21 eV without RPBE)", "signs": "agree"}, "rates": {"about": "By transition-state theory, at kT/h over the highest in free energy of the top and the two sides, with no tunnelling, diffusion or count of equivalent paths. Where two fragments meet, a constant is per site, and is to be multiplied by both coverages. The adsorbate's atoms vibrate harmonically on a rigid slab, with imaginary modes and those under 50 cm⁻¹ raised to that, which understates the entropy of what is loosely bound.", "°C": [200, 300, 400], "forward": {"rev-vdW-DF2_zero_point_change_to_the_top_eV": -0.02, "rev-vdW-DF2_prefactor_over_the_top_at_300_°C_per_s": "1.2e+12", "log10_rate_constant_per_s": {"rev-vdW-DF2": [11.1, 11.3, 11.4], "r²SCAN+rVV10": [10.7, 11.0, 11.2], "optB88-vdW": [10.7, 11.0, 11.2], "RPBE": [7.6, 8.4, 8.9], "range": [3.5, 2.9, 2.5], "range_without_RPBE": [0.4, 0.3, 0.2]}}, "backward": {"rev-vdW-DF2_zero_point_change_to_the_top_eV": 0.0, "rev-vdW-DF2_prefactor_over_the_top_at_300_°C_per_s": "3.8e+12", "log10_rate_constant_per_s": {"rev-vdW-DF2": [6.0, 7.1, 7.9], "r²SCAN+rVV10": [4.5, 5.9, 6.9], "optB88-vdW": [6.7, 7.7, 8.5], "RPBE": [4.2, 5.6, 6.7], "range": [2.5, 2.1, 1.8], "range_without_RPBE": [2.2, 1.8, 1.6]}}}, "in_rev-vdW-DF2": {"apart": {"SiHCl*": "Si to 1 Mo and 1 Si", "Cl*": "Cl to 1 Mo and 1 Si", "SiH*": "Si to 2 Mo and 3 Si"}, "along_the_path": {"before": {"eV_against_the_top_on_the_structures_mesh": -0.01, "parting_Si1–Cl3_Å": 2.29, "bonded": "Si to 1 Mo and 1 Si; Cl to 1 Mo and 1 Si"}, "top": {"eV_against_the_top_on_the_structures_mesh": 0.0, "parting_Si1–Cl3_Å": 2.5, "bonded": "Si to 1 Mo and 1 Si; Cl to 1 Mo and 1 Si"}, "after": {"eV_against_the_top_on_the_structures_mesh": -0.53, "parting_Si1–Cl3_Å": 3.84, "bonded": "Si to 1 Mo and 4 Si; Cl to 1 Mo and 1 Si"}}, "at_the_top": {"bonds_to_the_slab_Å": {"Si1–Si(s)": [2.29], "Si1–Mo(s)": [2.46], "Cl3–Si(s)": [2.46], "Cl3–Mo(s)": [2.66]}, "own_bonds_Å": {"Si1–H2": 1.5, "Si1–Cl3": 2.5}, "bader_charge_e": -0.34, "bader_charges_e": {"Si1": 0.92, "H2": -0.61, "Cl3": -0.64}, "work_function_eV": {"clean": 5.07, "with_it": 4.76}, "d_band_centre_of_the_bonded_atoms_when_clean_eV": -0.19, "largest_move_of_a_slab_atom_Å": 0.92, "wavenumbers_cm-1": "20 118 150 185 289 328 561 609 2115", "structure_Å": "Si1 0.00 0.00 0.60; H2 0.50 -0.15 2.00; Cl3 -1.30 2.06 1.12; Mo(s) 0.86 0.34 -1.69; Si(s) -1.74 -1.22 -0.25; Mo(s) -0.57 3.17 -1.19; Si(s) -3.54 1.57 0.20"}}, "doubts": ["Some of these results are doubtful; see the notes after them."], "notes_on_the_results": {"doubts": ["On a rigid slab the saddle has no imaginary mode, so its lowest one is left out of the rates.", "The top moves an atom of the slab by 0.92 Å, so it doesn't simply lie on the face as that was cut."]}, "run_times": ["a search for a fragment's poses with the learned potential PET-MAD (63 atoms): 124 s on 16 vCPUs (AMD EPYC).", "a search for a step's saddles with the learned potential PET-MAD (63 atoms): 496 s on 16 vCPUs (Intel Xeon).", "rev-vdW-DF2 search for a saddle and its ends in our DFT code, with the learned potential PET-MAD choosing the steps, 2 runs (63 atoms): 184 to 369 s each on 16 vCPUs (Intel Xeon).", "rev-vdW-DF2 relaxation of a slab in our DFT code (60 atoms): 35 s on 16 vCPUs (Intel Xeon).", "rev-vdW-DF2 single point on a slab in our DFT code, with a search for lower electronic states, 3 runs (60 to 63 atoms): 17 to 202 s each on 16 vCPUs (AMD EPYC).", "r²SCAN+rVV10 single point on a slab in our DFT code, with a search for lower electronic states, 2 runs (60 to 63 atoms): 61 to 118 s each on 16 vCPUs (AMD EPYC, Intel Xeon).", "optB88-vdW single point on a slab in our DFT code, with a search for lower electronic states, 2 runs (60 to 63 atoms): 21 to 101 s each on 16 vCPUs (AMD EPYC, Intel Xeon).", "RPBE single point on a slab in our DFT code, with a search for lower electronic states, 2 runs (60 to 63 atoms): 25 to 34 s each on 16 vCPUs (Intel Xeon).", "searches for saddles and their ends with a learned potential, and not DFT (63 atoms): 27 s on one shared H100.", "rev-vdW-DF2 force constants of an adsorbate by finite differences in our DFT code (63 atoms): 129 s on 16 vCPUs (AMD EPYC)."]}